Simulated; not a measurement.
{"formula": "Hf2Zr6Fe", "space_group": "P-62m", "property": "plasma frequency and Fermi velocity", "method": {"name": "r²SCAN", "program": "The DFT code and BoltzTraP2 26.3.1", "known_error": "In our tests on 28 metals, its plasma frequencies missed the measured ones by 13% in the median and were mostly too high, most of all in the magnets Fe and FeSn, at 1.7 and 2.6 times the measured."}, "notes": ["BoltzTraP2 interpolated the bands from 264 irreducible k-points. The sums over the Fermi surface are at 300 K, without spin–orbit coupling. The plasma frequency is Drude's, unscreened. All electrons are taken to have one mean free path λ, which isn't calculated. Correlations that make electrons heavier are left out.", "These are the figures of the magnetic order that is given, and can change much with that order.", "The remaining notes are on the crystal's structure and ground state.", "r²SCAN puts the magnetic metals Cr, Fe and Co too low in energy beside many of their compounds, so one that has been made can seem unstable, most of all where that element is among its competing phases.", "r²SCAN can give a metal moments that are too large, or that the real one lacks, and can choose the wrong order."], "caution": "Some of these results are doubtful; see the notes after them.", "structure": {"cell": {"a": 8.299, "c": 3.295}, "sites": [["Hf", "2c", "1/3", "2/3", 0], ["Zr", "3f", 0.2454, 0, 0], ["Zr", "3g", 0.6139, 0, 0.5], ["Fe", "1b", 0, 0, 0.5]], "relaxed_in": "r²SCAN", "starting_structure": "a calculated one from the Alexandria database"}, "values": {"plasma_frequency_eV": 3.14, "rms_fermi_velocity_1e5_m_per_s": 2.61, "resistivity_times_mean_free_path_1e-16_ohm_m2": 14.4, "lowest_plasma_frequency_eV": 1.45, "highest_plasma_frequency_eV": 5.04, "resistivity_times_mean_free_path_along_best_axis_1e-16_ohm_m2": 5.99, "resistivity_times_mean_free_path_along_worst_axis_1e-16_ohm_m2": 48.3}, "ground_state": {"method": "r²SCAN", "program": "dft", "energy_above_hull_meV_per_atom": 100, "magnetic_order": "antiferromagnetic"}, "notes_on_the_results": {"notes": ["The plasma frequency is 1.45 eV in the ab plane and 5.04 along c, with a root mean square of 3.14. On their own k-mesh, these sums have 1.21 states per eV and atom at the Fermi level.", "The resistivity times λ is 48.3 × 10⁻¹⁶ Ω m² in the ab plane and 5.99 along c, with a harmonic mean of 14.4.", "Its free electrons move almost only along one direction. Such a metal often opens a gap by a Peierls distortion, which needs a larger cell or less symmetry than the relaxation allows."]}, "run_times": {"this_property": ["r²SCAN single point with band energies, 5 runs (18 atoms, 270 k-points, spin-polarised): from 60 s (bands at 48 k-points) to 4.7 min (bands at 320 k-points) on 16 vCPUs (AMD EPYC), summing to 14 min.", "BoltzTraP2, band interpolation and Boltzmann transport, 3 runs (18 atoms, 32 bands): from 3 s (48 irreducible k-points) to 5 s (264 irreducible k-points) on 4 vCPUs (AMD EPYC), summing to 12 s.", "Together these used 3.9 vCPU-hours."]}}